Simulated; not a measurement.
{"formula": "CdZnTe2", "space_group": "Cm", "property": "point defect", "of": {"defect": "Cd on Zn's site", "site": ["Zn", "2a", 0.7496, 0, 0.4172]}, "method": {"name": "DD-RSH-CAM supercell at one k-point, with the atoms held where r²SCAN+rVV10 left them after a search in PBEsol, and corrected for its size", "program": "VASP 6.6.1, with our DFT code for the band gap and the permittivities, and pydefect 0.10.1 for the correction"}, "notes": ["Charges from +2 to −2 were calculated, in a supercell of 48 atoms whose images lie 10.6 Å apart. There, at one mean-value k-point, away from Γ, VASP relaxed 18 defect structures with PBEsol, and then, with r²SCAN+rVV10, the best at each charge that the defect held. A relaxation stops, often at its first step in the second functional, once it is predicted to gain under 4 meV more in the first or 8 meV in the second, and that gain is counted. One that runs out of steps may have up to 50 meV left. The size correction (after Kumagai and Oba) uses a static permittivity of 10.0 to 10.6 by axis. Of two sites it is on the one that is lowest at a charge of 0, by 0.00 eV in PBEsol. Its other charges were started only there, and on another site its levels may differ.", "An electron that might trap itself beside it wasn't sought.", "The remaining notes are on the crystal's structure and ground state.", "The gap in r²SCAN+rVV10 is typically 20 to 30% too narrow, by our tests.", "With spin–orbit coupling a gap in r²SCAN+rVV10 is usually too narrow, so it needn't be nearer the real one than the gap without."], "caution": "Some of these results are doubtful; see the notes after them.", "structure": {"cell": {"a": 16.469, "b": 4.433, "c": 7.714, "beta": 117.39}, "sites": [["Cd", "2a", 0, 0, 0], ["Cd", "2a", 0.2414, 0, 0.9093], ["Zn", "2a", 0.4921, 0, 0.4873], ["Zn", "2a", 0.7496, 0, 0.4172], ["Te", "2a", 0.0501, 0, 0.6985], ["Te", "2a", 0.3097, 0, 0.3185], ["Te", "2a", 0.5676, 0, 0.248], ["Te", "2a", 0.8088, 0, 0.7966]], "relaxed_in": "r²SCAN+rVV10", "starting_structure": "a calculated one from the Alexandria database"}, "values": {"stable_charges": null, "transition_levels": null}, "ground_state": {"method": "r²SCAN+rVV10", "program": "our DFT code", "energy_above_hull_meV_per_atom": 19, "magnetic_order": "none"}, "notes_on_the_results": {"notes": ["VASP then ran DD-RSH-CAM on three of the defect's structures and on the perfect cell, with the atoms held. Those are the states that were stable in r²SCAN or might become so, and the hybrid hasn't tested any other charge. The valence-band top is the perfect cell's highest level, moved by r²SCAN's step from its k-point to the true top, and the gap of 2.3 eV is DD-RSH-CAM's by our DFT code. These values leave out spin–orbit coupling, which narrows the ground state's gap by 0.25 eV. DD-RSH-CAM's share of exact exchange falls from 100% at short range to 13% at long range, which is the inverse of the crystal's electronic permittivity, and is half way between at 0.4 Å.", "Its levels in DD-RSH-CAM aren't settled, since not every run finished soundly.", "Counting from the valence-band top, the study from r²SCAN+rVV10's energies, in HSE06's gap of 1.8 eV, has no level in the gap.", "These further numbers aren't settled. By DD-RSH-CAM's own states, at +1 and 0, the charge is 0 throughout the gap.", "The remaining notes are on the crystal's structure and ground state.", "Another structure of this formula, one from the Materials Project in space group I-42d, lies 15 meV per atom below the crystal."], "on_the_method": {"known_error": "This sort of defect wasn't checked systematically, but donors' levels deeper than 0.1 eV were 0.4 eV from measured ones on average, and anion vacancies' 0.2 eV."}}, "run_times": {"this_property": ["Our DFT code, r²SCAN DFPT permittivity and Born charges with their ground state (8 atoms, 96 k-points, 450-point k-mesh for the density and further k-points of its own for the field's response): 2.1 min on 16 vCPUs (AMD EPYC).", "Our DFT code, RPA@r²SCAN dielectric matrix at one q-point with its ground state (8 atoms, 3 k-points, 1,043 empty bands, 150 eV screening cutoff): 31 s on 16 vCPUs (AMD EPYC).", "Our DFT code, DD-RSH-CAM single point (8 atoms, 72 k-points): 2.4 min on 16 vCPUs (AMD EPYC).", "Our DFT code, r²SCAN single point, 2 runs (8 atoms): 11 s (45 k-points) and 26 s (160 k-points) on 4 vCPUs (AMD EPYC).", "Our DFT code, r²SCAN single point with band energies, 2 runs (8 atoms, 45 k-points): 12 s (bands at 5 k-points) and 32 s (bands at 92 k-points) on 4 vCPUs (AMD EPYC).", "Our DFT code, HSE06 single point (8 atoms, 72 k-points): 2.5 min on 16 vCPUs (AMD EPYC).", "Our DFT code, r²SCAN single point with band energies (8 atoms, 80 k-points, bands at 4 k-points): 19 s on 4 vCPUs (AMD EPYC).", "Our DFT code, r²SCAN DFPT Γ-point phonons, permittivity and Born charges with their ground state (8 atoms, 96 k-points, 450-point k-mesh for the density and further k-points of its own for the field's response): 2.1 min on 16 vCPUs (AMD EPYC).", "pydefect, finite-size charge corrections, 18 runs: 2 to 3 s each on 4 vCPUs, summing to 46 s.", "Its runs, timed or not, include those on the perfect crystal, and the semilocal search for the defect's structures."]}}